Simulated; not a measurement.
{"material": "amorphous In₆₄Si₂₀Zn₁₆ oxide", "nominal_atomic_percent": {"In": 25.4, "O": 60.32, "Si": 7.94, "Zn": 6.35}, "how_its_cells_were_made": "The learned potential PET-MAD-S 1.6 cooled 6 melts of about 101 atoms (starting temperature 2900 to 3700 K) at 64 to 82 K/ps, with its pressure corrected to DFT's, to 45% of their starting temperature, and then to 300 K in a few ps. VASP, in r²SCAN+rVV10 without spin, then relaxed each glass's atoms and volume at 0 K. Springs kept the hot anions from pairing. So fast a quench leaves more disorder than a real glass has, and the composition may really crystallise or unmix.", "cell": "Number 4 of 6. One cell's values scatter about the glass's.", "atoms_in_the_cell": {"In": 26, "O": 62, "Si": 8, "Zn": 7}, "structure": {"method": "A learned potential's quench, last relaxed in r²SCAN+rVV10 by our DFT code.", "cubic_cell_side_angstrom": 10.997, "positions_angstrom": {"In": [[10.03, 0.95, 8.51], [1.17, 3.68, 9.69], [7.23, 9.44, 1.03], [1.92, 4.65, 1.86], [8.7, 8.96, 6.67], [9.79, 6.51, 1.24], [8.98, 0.53, 3.56], [0.57, 6.42, 4.9], [6.19, 4.82, 9.1], [5.09, 6.68, 1.29], [2.76, 9.62, 8.31], [0.26, 2.76, 4.99], [0.11, 7.77, 8.04], [1.95, 8.09, 2.44], [1.96, 7.12, 10.41], [0.78, 10.57, 5.73], [7.4, 6.92, 3.9], [5.43, 8.5, 9.32], [9.18, 4.99, 6.43], [6.09, 0.67, 8.73], [4.47, 2.94, 7.28], [4.47, 3.1, 0.3], [8.11, 1.47, 0.4], [0.07, 9.88, 0.28], [2.63, 0.5, 2.91], [3.15, 6.26, 7.45]], "O": [[5.34, 2.74, 9.29], [6.55, 9.68, 7.57], [9.94, 9.78, 2.16], [4.63, 10.41, 2.47], [6.98, 7.95, 5.78], [4.95, 0.94, 7.04], [4.87, 1.83, 3.83], [8.25, 7.76, 0.55], [9.01, 4.71, 2.0], [6.47, 8.55, 2.91], [3.02, 6.72, 1.14], [5.32, 8.59, 0.42], [10.18, 10.39, 7.08], [8.05, 1.39, 7.83], [0.27, 3.64, 3.09], [3.93, 8.07, 3.48], [5.42, 9.84, 4.94], [7.57, 0.98, 5.16], [9.76, 0.31, 10.5], [4.38, 8.39, 6.79], [0.14, 3.93, 0.65], [9.99, 7.07, 6.3], [3.72, 3.89, 2.56], [10.92, 0.81, 4.22], [7.59, 5.36, 5.18], [8.17, 4.74, 8.27], [6.56, 3.06, 6.49], [5.59, 5.0, 0.1], [1.15, 9.04, 9.59], [4.32, 10.33, 9.5], [9.14, 2.93, 5.83], [2.49, 10.24, 4.54], [0.4, 1.77, 6.84], [10.3, 3.4, 8.88], [2.71, 4.22, 10.89], [7.47, 0.19, 2.15], [2.4, 0.33, 7.22], [1.1, 1.43, 9.32], [2.48, 3.06, 7.91], [1.03, 6.21, 2.88], [0.48, 8.54, 4.04], [9.41, 2.1, 1.98], [0.4, 7.74, 0.75], [2.54, 6.56, 5.55], [9.61, 5.74, 10.18], [8.19, 3.45, 10.54], [9.34, 7.31, 3.21], [6.35, 2.56, 1.21], [6.9, 10.97, 10.49], [2.01, 10.0, 1.39], [9.26, 8.41, 8.62], [4.83, 5.05, 7.51], [1.53, 8.75, 6.83], [4.17, 3.91, 5.26], [6.3, 5.73, 2.63], [3.52, 7.6, 9.08], [0.17, 4.65, 5.84], [3.64, 1.31, 1.11], [1.31, 6.01, 8.72], [2.36, 2.25, 4.18], [9.05, 9.54, 4.58], [6.57, 6.89, 8.99]], "Si": [[9.13, 4.3, 9.55], [7.86, 2.1, 6.34], [9.97, 8.8, 3.47], [5.08, 9.2, 3.42], [3.77, 3.04, 3.96], [10.16, 3.53, 1.92], [1.69, 1.64, 7.82], [5.81, 8.95, 6.3]], "Zn": [[5.68, 1.11, 2.23], [5.91, 4.7, 5.57], [8.31, 7.21, 9.69], [2.94, 8.48, 5.31], [3.86, 10.45, 0.42], [5.6, 0.83, 5.28], [7.1, 4.34, 1.47]]}}, "density": {"method": "The volume that VASP's r²SCAN+rVV10 gave after the learned potential's quench.", "known_error": "It was 4% from the measured density (root mean square) in 45 oxide glasses and dense films.", "g_per_cm3": 5.82}, "thermal_conductivity": {"method": "Calculated by the harmonic theory of Allen and Feldman, in r²SCAN+rVV10 without spin, by our plane-wave PAW DFT code. That relaxed the cell's atoms again at its volume, to 0.003 eV/Å, and found its force constants by perturbation theory, at 500 eV and Γ. They were interpolated to 4×4×4 wavevectors, with the long-ranged forces of the Born charges. A mode's diffusivity sums its couplings to the others by the heat flux, and we gave that sum's delta function a Gaussian's standard deviation of 1 meV, which is four spacings of the lower half of the modes. The modes have Bose–Einstein statistics, and the structure is frozen at every temperature. Anharmonicity, the long free paths of sound waves, any electrons' heat and a film's interfaces are left out.", "known_error": "It usually reads low, and it failed its check on films. For about 55 bulk oxide glasses at room temperature, it gave a median 0.8 of the measured value, and 0.65 to 1.1 for eight in ten. About a quarter of those were measured as diffusivities, which we multiplied by our own heat capacities. For 19 oxide and nitride films the median was 0.8 too, but that range was 0.5 to 1.6, and it predicted the changes between one laboratory's films no better than assuming none. In–Zn and In–Ga–Zn oxides read 0.45 to 0.75, and no oxide of Hf or Zr could be checked. Other temperatures are nearly unchecked, and the cold values can be much lower still, as Si₃N₄'s was at 100 K.", "cautions": ["Some of these results are doubtful; see the notes after them."], "at_300_k_w_per_m_k": 0.681, "along_x_y_and_z_at_300_k_w_per_m_k": [0.7, 0.631, 0.714], "by_temperature_w_per_m_k": {"100 K": 0.409, "150 K": 0.522, "200 K": 0.596, "250 K": 0.646, "300 K": 0.681, "400 K": 0.725, "500 K": 0.75, "600 K": 0.765}, "notes_on_the_results": {"cautions": ["In this cell, some interpolated modes away from Γ are imaginary, and are left out."]}}, "dielectric_response": {"method": "Perturbation theory in r²SCAN+rVV10 by our DFT code, on a shifted 2×2×2 mesh, with the ions' part from the harmonic modes at Γ. One soft mode can dominate that part in a cell.", "known_error": "These weren't themselves checked against measurements. In 356 oxide cells both constants were a median 2% above those of a method in VASP, whose static constant erred by about 25% against measured oxides. That one was 1.6 to 1.8 times too high for five of nine films with much La or Zr, and only 0.4 to 0.6 of the four highest measured constants, those of Nb₂O₅, SrTa₂O₆, LaLuO₃ and a bismuth borate.", "electronic_dielectric_constant": 3.9, "static_dielectric_constant": 13.0, "mean_born_charges_e": {"In": 3.24, "O": -2.01, "Si": 3.16, "Zn": 2.12}}, "run_times": ["r²SCAN+rVV10 relaxation, perturbation theory with a field and Allen–Feldman sums in our DFT code (103 atoms): 673 s on 16 vCPUs (AMD EPYC)."]}